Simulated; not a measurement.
{"formula": "CaNi2In3", "space_group": "Cmcm", "property": "relaxed structure and formation energy", "method": {"name": "r²SCAN", "program": "dft", "known_error": "On alloys and other crystals with few anions or none in our tests, it missed measured formation enthalpies by 0.05 eV per atom and volumes by 1.5% on average. Its competing phases and elements may have used any of our builds. Put on one zero, their energies agreed within 0.13 meV per atom in nine of ten, but about one magnetic run in fifty ended in another state."}, "notes": ["The hull is built from a list of measured and predicted phases of these elements, in the same method. Most of those were relaxed by a learned potential and then loosely by DFT, which in a few left the potential's cell as it was.", "In our tests the cohesive energies of 22 transition metals missed by 0.4 eV per atom on average, and a compound carries its elements' errors in proportion.", "The states at the Fermi level are averaged over about 0.1 eV.", "A label such as In1 counts that element's sites, in the structure's order.", "The formation energy is relative to fcc Ca, ferromagnetic fcc Ni and tetragonal In.", "Our list of phases has no other structure of this formula, so none was compared."], "caution": "Some of these results are doubtful; see the notes after them.", "values": {"formation_energy_eV_per_atom": -0.292, "energy_above_hull_meV_per_atom": 79, "cohesive_energy_eV_per_atom": 3.39, "band_gap_eV": 0.0, "states_at_fermi_level_per_eV_per_atom": 0.45, "unenhanced_sommerfeld_coefficient_mJ_per_K2_per_mol_of_atoms": 1.06, "density_g_per_cm3": 7.06, "volume_Å3_per_atom": 19.66, "magnetic_order": "none", "dimensions_of_bonding": 3, "is_polar": false, "nearest_neighbours_Å": {"Ni–In": 2.6, "Ca–Ni": 3.18}, "neighbours": {"Ca": "4 Ni at 3.18 Å, 9 In at 3.21 to 3.45 Å and 2 Ca at 3.45 Å", "Ni": "6 In (2 at 2.60, 2 at 2.61 and 2 at 2.77 Å), 2 Ni at 2.80 Å and 2 Ca at 3.18 Å", "In1": "4 Ni at 2.61 Å, 4 In (2 at 2.81 and 2 at 3.00 Å) and 1 Ca at 3.21 Å", "In2": "4 Ni (2 at 2.60 and 2 at 2.77 Å), 4 In (1 at 3.00, 2 at 3.16 and 1 at 3.47 Å) and 4 Ca (1 at 3.42, 2 at 3.43 and 1 at 3.45 Å)"}, "lowest_mixture_of_other_formulas": [{"formula": "CaIn2", "space_group": "P6_3/mmc", "share_of_atoms": 0.5, "formation_energy_eV_per_atom": -0.594, "structure_is_from": "the Materials Project"}, {"formula": "NiIn", "space_group": "P6/mmm", "share_of_atoms": 0.333, "formation_energy_eV_per_atom": -0.222, "structure_is_from": "the Materials Project"}, {"formula": "Ni", "share_of_atoms": 0.167}], "energy_above_that_mixture_meV_per_atom": 79}, "structure": {"cell": {"a": 9.753, "b": 8.64, "c": 5.6}, "sites": [["Ca", "4c", 0, 0.117, 0.25], ["Ni", "8e", 0.274, 0, 0], ["In", "4c", 0, 0.488, 0.25], ["In", "8g", 0.1777, 0.7717, 0.25]], "relaxed_in": "r²SCAN", "before_relaxation": {"source": "a guess, made by putting other elements into a known structure and scaling its cell", "space_group": "Cmcm", "cell": {"a": 10.61, "b": 8.425, "c": 5.526}, "sites": [["Ca", "4c", 0, 0.1574, 0.25], ["Ni", "8e", 0.2923, 0, 0], ["In", "4c", 0, 0.5556, 0.25], ["In", "8g", 0.1903, 0.7783, 0.25]]}}, "notes_on_the_results": {"notes": ["DFT reaches this structure both by itself and after a learned potential has taken the relaxation's first steps. No distortion of lower symmetry was looked for, except any that an order of spins or orbitals brings, so the crystal may be unstable against one.", "The crystal's relaxation moved far from the starting structure.", "The relaxed crystal is itself among the listed phases, one built by analogy with a form of CaNi₂Ga₃.", "No lower state came from starting with parallel or opposed spins."]}, "run_times": {"relaxation_and_ground_state": ["The learned potential PET-OMat, first guess at the structure, which DFT may not use (12 atoms): 15 s on 4 vCPUs (AMD EPYC).", "r²SCAN single point, 9 runs (12 atoms): from 15 s (128 k-points, light settings) to 42 s (128 k-points, spin-polarised, light settings) on 4 vCPUs (AMD EPYC), summing to 4.2 min.", "r²SCAN single point, 3 runs (spin-polarised, light settings): from 13 s (12 atoms, 128 k-points) to 20 s (24 atoms, 64 k-points) on 16 vCPUs (AMD EPYC), summing to 48 s.", "r²SCAN relaxation (12 atoms, 180 k-points, 6 steps): 15 s on 16 vCPUs (AMD EPYC).", "r²SCAN relaxation, 2 runs (12 atoms, 75 k-points): 14 s (2 steps) and 28 s (6 steps) on 4 vCPUs (AMD EPYC).", "r²SCAN single point with band energies (12 atoms, 180 k-points, bands at 171 k-points): 14 s on 16 vCPUs (AMD EPYC).", "Together these used 41 vCPU-minutes."]}}